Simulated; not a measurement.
{"material": "Sn(100) on MgWO₄(010) (wolframite structure)", "family": "metal films on oxides and halides", "design": {"metal": "Sn(100)", "substrate": "MgWO4(010)"}, "interface": "Sn(100) on MgWO₄(010) (wolframite structure)", "metal_structure": "β-tin", "model": "A clean film on a clean face, at 0 K. It is strained to a common cell with at least six of its atoms to a layer, and never to a smaller one or a multiple of that, even where the two lattices match, so it usually meets the face at many different sites. The work of adhesion is the work to part them, or twice the metal's surface energy if that is less. The contact angle follows from it by the Young–Dupré equation.", "method": "r²SCAN+rVV10 with PAW at 450 eV, in the DFT code. The learned potential PET-MAD searched for the face's reconstruction and the film's placing, and DFT relaxed the lowest that it found, with the ceramic's lower half held and the film's outer layers rigid. There is no dipole correction. Each material's crystal and surface energy, and an insulator's band edges, were calculated once beforehand, and aren't among this design's timed runs.", "check_against_measurements": {"summary": "The work of adhesion was compared with published wetting, mostly read at second hand (Harding 1970, Ogino 1973, Li 1992, Gladkikh 2015, and others). Nearly all is of liquid drops, whose works were divided by 0.78, the median ratio of the liquids' measured tensions to the calculated surface energies. On 46 pairs, changes were 0.73 J/m² off, against 0.84 for predicting none, but changes of substrate alone were no better than predicting none, and Fe, Co and Ni on silica came out about 1 J/m² too low. So the least change is supported only for a change of metal. A single contact angle, fitted to all pairs, does better, at 0.60. Pairs that reacted in the laboratory were left out, though some are allowed here, such as Ti on MgO. The angle was not scored, and the height and the barrier are unchecked. Three pairs that were found later, on Y₂O₃ and BaTiO₃, were missed by 0.4 to 0.6 J/m², and leave those figures nearly as they are. Only 16 of the listed crystals were compared, so the rest are unchecked, as are films of Sb, Bi and compounds.", "properties": {"work of adhesion": {"bar": "missed, with an error in a change of 0.73 J/m² where at most 0.45 was allowed, and 73% of signs right where 80% were needed", "least_change_taken_as_resolved": "0.8 J/m²"}}, "failed": {"a work of adhesion's change between two substrates": "an error in a change of 0.68 J/m², against a bar of 0.45 and 0.60 for predicting no change"}}, "warnings": ["A barrier below about 1 eV may be no barrier at all, since r²SCAN's Fermi level stops near its own conduction edge, which lies up to 0.8 eV below HSE06's.", "There is no Hubbard U, and no spin unless the metal is a magnet, so electrons that pass to the oxide's cations are poorly described."], "work_of_adhesion_J_per_m2": 0.38, "work_to_part_J_per_m2": 0.38, "work_to_part_before_sides_relax_J_per_m2": 0.39, "work_to_part_by_PET_MAD_J_per_m2": 0.07, "given_back_as_sides_relax_J_per_m2": {"film": 0.0, "ceramic": 0.01}, "contact_angle_degrees": 111, "metal_surface_energy_J_per_m2": 0.59, "ceramic_surface_energy_mean_of_both_faces_J_per_m2": 0.84, "first_layer_above_highest_ceramic_atom_angstrom": 2.94, "first_layer_to_nearest_ceramic_atom": {"Sn–O": {"least_angstrom": 2.92, "mean_angstrom": 3.29, "film_atoms": 10, "film_atoms_near_the_least": 6, "near_means_within_angstrom": 0.35}, "Sn–Mg": {"least_angstrom": 3.43, "mean_angstrom": 3.94, "film_atoms": 10, "film_atoms_near_the_least": 2, "near_means_within_angstrom": 0.35}, "Sn–W": {"least_angstrom": 4.17, "mean_angstrom": 4.47, "film_atoms": 10, "film_atoms_near_the_least": 8, "near_means_within_angstrom": 0.35}}, "in_the_top_angstrom_of_a_cell_of_the_bare_face": "2 O and 1 Mg", "area_angstrom2": 91.7, "film_principal_strains": [0.0136, -0.0226], "angle_as_laid_between_film_shortest_in_plane_bond_and_face_shortest_repeat_degrees": 4.6, "k_mesh": [4, 2, 1], "electron_barrier_with_HSE06_edges_eV": 0.84, "ceramic_HSE06_gap_on_its_mesh_eV": 4.88, "barrier_range_over_the_middle_atoms_eV": 0.1, "barrier_definition": "The bulk's HSE06 conduction edge, lined up on the electrostatic potential at the slab's middle atoms, less the slab's r²SCAN+rVV10 Fermi level. The range is the span of those atoms' line-ups. That span is between single sites of a thin, relaxed slab, and isn't the mean's error. In 173 test designs the innermost atoms alone moved the mean by at most about 0.25 eV.", "bulk_HSE06_and_r2SCAN_edges_seconds_on_16_CPUs": 31, "crystals": ["MgWO₄ is indexed in P2/c, with a = 4.668 Å, b = 5.663 Å, c = 4.911 Å, β = 90.5°, as DFT relaxed it. It started from the Crystallography Open Database's entry 9013903, which PET-MAD relaxed first."], "structure_relaxed_by_PET_MAD": {"cell_angstrom": [[-4.872, -4.668, 0.0], [9.898, -9.337, 0.0], [0.0, 0.0, 32.771]], "elements": ["O", "O", "O", "O", "O", "O", "O", "O", "Mg", "Mg", "Mg", "Mg", "W", "W", "W", "W", "O", "O", "O", "O", "O", "O", "O", "O", "O", "O", "O", "O", "O", "O", "O", "O", "W", "W", "W", "W", "Mg", "Mg", "Mg", "Mg", "O", "O", "O", "O", "O", "O", "O", "O", "O", "O", "O", "O", "O", "O", "O", "O", "Mg", "Mg", "Mg", "Mg", "W", "W", "W", "W", "O", "O", "O", "O", "O", "O", "O", "O", "O", "O", "O", "O", "O", "O", "O", "O", "W", "W", "W", "W", "Mg", "Mg", "Mg", "Mg", "O", "O", "O", "O", "O", "O", "O", "O", "Sn", "Sn", "Sn", "Sn", "Sn", "Sn", "Sn", "Sn", "Sn", "Sn", "Sn", "Sn", "Sn", "Sn", "Sn", "Sn", "Sn", "Sn", "Sn", "Sn", "Sn", "Sn", "Sn", "Sn", "Sn", "Sn", "Sn", "Sn", "Sn", "Sn", "Sn", "Sn", "Sn", "Sn", "Sn", "Sn", "Sn", "Sn", "Sn", "Sn"], "positions_angstrom": [[2.884, -8.118, 5.506], [2.846, -3.45, 5.506], [-2.065, -3.45, 5.506], [7.794, -8.118, 5.506], [4.621, -5.864, 5.5], [-0.29, -5.864, 5.5], [-0.328, -1.196, 5.5], [4.659, -10.532, 5.5], [1.317, -9.325, 6.029], [1.279, -4.656, 6.029], [-3.632, -4.656, 6.029], [6.228, -9.325, 6.029], [3.751, -6.986, 6.571], [-1.159, -6.986, 6.571], [-1.197, -2.318, 6.571], [3.79, -11.654, 6.571], [0.35, -8.025, 7.076], [0.312, -3.357, 7.076], [5.299, -12.694, 7.076], [5.261, -8.025, 7.076], [2.237, -5.964, 7.076], [-2.674, -5.964, 7.076], [7.185, -10.632, 7.076], [2.275, -10.632, 7.076], [4.667, -5.981, 8.261], [-0.244, -5.981, 8.261], [-0.282, -1.312, 8.261], [4.705, -10.649, 8.261], [2.818, -8.019, 8.265], [2.78, -3.351, 8.265], [-2.131, -3.351, 8.265], [7.728, -8.019, 8.265], [1.288, -7.005, 8.715], [1.25, -2.337, 8.715], [6.237, -11.674, 8.715], [6.199, -7.005, 8.715], [3.759, -9.337, 9.537], [3.721, -4.668, 9.537], [-1.189, -4.668, 9.537], [8.67, -9.337, 9.537], [2.017, -5.802, 9.818], [-2.893, -5.802, 9.818], [6.966, -10.47, 9.818], [2.056, -10.47, 9.818], [0.552, -8.203, 9.818], [0.514, -3.535, 9.818], [5.501, -12.871, 9.818], [5.463, -8.203, 9.818], [3.006, -8.201, 11.205], [2.962, -3.532, 11.206], [-1.942, -3.533, 11.205], [7.911, -8.201, 11.205], [4.481, -5.806, 11.208], [-0.436, -5.804, 11.205], [-0.467, -1.138, 11.208], [4.513, -10.472, 11.205], [1.306, -9.339, 11.455], [1.264, -4.67, 11.46], [-3.642, -4.671, 11.456], [6.213, -9.337, 11.46], [3.739, -7.003, 12.3], [-1.167, -7.006, 12.297], [-1.209, -2.334, 12.299], [3.782, -11.675, 12.296], [0.356, -8.024, 12.763], [0.318, -3.356, 12.785], [5.305, -12.692, 12.762], [5.265, -8.025, 12.787], [2.216, -5.978, 12.767], [-2.699, -5.979, 12.776], [7.165, -10.646, 12.767], [2.25, -10.647, 12.773], [4.69, -5.967, 13.967], [-0.223, -5.976, 13.957], [-0.26, -1.3, 13.965], [4.726, -10.645, 13.957], [2.802, -8.022, 13.961], [2.759, -3.354, 13.966], [-2.147, -3.354, 13.959], [7.709, -8.021, 13.964], [1.288, -6.998, 14.452], [1.256, -2.314, 14.446], [6.237, -11.666, 14.451], [6.208, -6.978, 14.445], [3.786, -9.32, 14.98], [3.722, -4.662, 15.001], [-1.171, -4.657, 14.979], [8.67, -9.331, 14.997], [2.15, -5.868, 15.534], [-2.748, -5.858, 15.536], [7.098, -10.538, 15.535], [2.205, -10.522, 15.53], [0.429, -8.131, 15.528], [0.386, -3.438, 15.562], [5.379, -12.802, 15.526], [5.344, -8.103, 15.564], [1.611, -9.855, 18.565], [-1.347, -8.912, 18.574], [4.589, -10.793, 18.608], [2.689, -16.395, 18.617], [5.619, -17.342, 18.388], [0.692, -12.671, 18.385], [-2.23, -11.74, 18.608], [3.631, -13.586, 18.573], [6.593, -14.534, 18.54], [9.566, -15.479, 18.636], [-0.984, -12.137, 21.354], [0.926, -6.522, 21.396], [1.935, -13.056, 21.305], [4.899, -13.993, 21.342], [7.855, -14.923, 21.351], [0.404, -9.471, 21.37], [7.347, -17.874, 21.332], [3.354, -10.406, 21.359], [1.444, -16.014, 21.395], [4.423, -16.954, 21.311], [1.289, -9.752, 24.337], [-1.665, -8.818, 24.337], [4.243, -10.686, 24.337], [2.324, -16.287, 24.337], [5.278, -17.221, 24.337], [1.068, -12.786, 24.337], [-1.886, -11.853, 24.337], [4.022, -13.72, 24.337], [6.976, -14.654, 24.337], [9.93, -15.587, 24.337], [-1.147, -12.086, 27.271], [0.771, -6.484, 27.271], [1.807, -13.02, 27.271], [4.76, -13.953, 27.271], [7.714, -14.887, 27.271], [0.55, -9.518, 27.271], [7.494, -17.921, 27.271], [3.504, -10.452, 27.271], [1.586, -16.054, 27.271], [4.54, -16.988, 27.271]]}, "structure_relaxed_by_DFT": {"cell_angstrom": [[-4.872, -4.668, 0.0], [9.898, -9.337, 0.0], [0.0, 0.0, 32.771]], "elements": ["O", "O", "O", "O", "O", "O", "O", "O", "Mg", "Mg", "Mg", "Mg", "W", "W", "W", "W", "O", "O", "O", "O", "O", "O", "O", "O", "O", "O", "O", "O", "O", "O", "O", "O", "W", "W", "W", "W", "Mg", "Mg", "Mg", "Mg", "O", "O", "O", "O", "O", "O", "O", "O", "O", "O", "O", "O", "O", "O", "O", "O", "Mg", "Mg", "Mg", "Mg", "W", "W", "W", "W", "O", "O", "O", "O", "O", "O", "O", "O", "O", "O", "O", "O", "O", "O", "O", "O", "W", "W", "W", "W", "Mg", "Mg", "Mg", "Mg", "O", "O", "O", "O", "O", "O", "O", "O", "Sn", "Sn", "Sn", "Sn", "Sn", "Sn", "Sn", "Sn", "Sn", "Sn", "Sn", "Sn", "Sn", "Sn", "Sn", "Sn", "Sn", "Sn", "Sn", "Sn", "Sn", "Sn", "Sn", "Sn", "Sn", "Sn", "Sn", "Sn", "Sn", "Sn", "Sn", "Sn", "Sn", "Sn", "Sn", "Sn", "Sn", "Sn", "Sn", "Sn"], "positions_angstrom": [[2.884, -8.118, 5.506], [2.846, -3.45, 5.506], [-2.065, -3.45, 5.506], [7.794, -8.118, 5.506], [4.621, -5.864, 5.5], [-0.29, -5.864, 5.5], [-0.328, -1.196, 5.5], [4.659, -10.532, 5.5], [1.317, -9.325, 6.029], [1.279, -4.656, 6.029], [-3.632, -4.656, 6.029], [6.228, -9.325, 6.029], [3.751, -6.986, 6.571], [-1.159, -6.986, 6.571], [-1.197, -2.318, 6.571], [3.79, -11.654, 6.571], [0.35, -8.025, 7.076], [0.312, -3.357, 7.076], [5.299, -12.694, 7.076], [5.261, -8.025, 7.076], [2.237, -5.964, 7.076], [-2.674, -5.964, 7.076], [7.185, -10.632, 7.076], [2.275, -10.632, 7.076], [4.667, -5.981, 8.261], [-0.244, -5.981, 8.261], [-0.282, -1.312, 8.261], [4.705, -10.649, 8.261], [2.818, -8.019, 8.265], [2.78, -3.351, 8.265], [-2.131, -3.351, 8.265], [7.728, -8.019, 8.265], [1.288, -7.005, 8.715], [1.25, -2.337, 8.715], [6.237, -11.674, 8.715], [6.199, -7.005, 8.715], [3.759, -9.337, 9.537], [3.721, -4.668, 9.537], [-1.189, -4.668, 9.537], [8.67, -9.337, 9.537], [2.017, -5.802, 9.818], [-2.893, -5.802, 9.818], [6.966, -10.47, 9.818], [2.056, -10.47, 9.818], [0.552, -8.203, 9.818], [0.514, -3.535, 9.818], [5.501, -12.871, 9.818], [5.463, -8.203, 9.818], [3.008, -8.2, 11.188], [2.964, -3.533, 11.193], [-1.941, -3.532, 11.189], [7.914, -8.202, 11.191], [4.479, -5.804, 11.19], [-0.438, -5.805, 11.189], [-0.47, -1.137, 11.19], [4.512, -10.473, 11.188], [1.306, -9.337, 11.482], [1.264, -4.668, 11.484], [-3.642, -4.67, 11.483], [6.214, -9.337, 11.484], [3.741, -7.001, 12.294], [-1.169, -7.004, 12.295], [-1.208, -2.334, 12.295], [3.78, -11.672, 12.294], [0.364, -8.019, 12.738], [0.326, -3.351, 12.752], [5.313, -12.687, 12.737], [5.275, -8.018, 12.75], [2.208, -5.986, 12.738], [-2.704, -5.986, 12.747], [7.158, -10.654, 12.74], [2.244, -10.654, 12.744], [4.676, -5.964, 13.944], [-0.235, -5.972, 13.938], [-0.272, -1.296, 13.944], [4.714, -10.64, 13.938], [2.811, -8.035, 13.936], [2.766, -3.365, 13.95], [-2.139, -3.367, 13.937], [7.715, -8.033, 13.946], [1.288, -7.004, 14.42], [1.249, -2.326, 14.424], [6.235, -11.674, 14.42], [6.197, -6.995, 14.42], [3.769, -9.334, 15.023], [3.722, -4.664, 15.052], [-1.18, -4.666, 15.023], [8.666, -9.334, 15.048], [2.138, -5.875, 15.5], [-2.774, -5.861, 15.507], [7.085, -10.546, 15.502], [2.174, -10.528, 15.5], [0.449, -8.137, 15.497], [0.389, -3.449, 15.521], [5.392, -12.808, 15.494], [5.343, -8.12, 15.519], [1.685, -9.896, 18.451], [-1.287, -8.946, 18.454], [4.636, -10.824, 18.451], [2.74, -16.428, 18.483], [5.694, -17.369, 18.425], [0.622, -12.656, 18.447], [-2.315, -11.726, 18.481], [3.584, -13.587, 18.469], [6.521, -14.526, 18.43], [9.506, -15.466, 18.483], [-0.99, -12.142, 21.222], [0.934, -6.54, 21.22], [1.969, -13.072, 21.22], [4.92, -14.014, 21.185], [7.87, -14.941, 21.193], [0.395, -9.488, 21.216], [7.338, -17.887, 21.189], [3.351, -10.414, 21.187], [1.419, -16.017, 21.219], [4.384, -16.959, 21.214], [1.282, -9.755, 24.175], [-1.672, -8.822, 24.175], [4.236, -10.689, 24.175], [2.318, -16.291, 24.175], [5.272, -17.224, 24.175], [1.062, -12.79, 24.175], [-1.892, -11.856, 24.175], [4.016, -13.723, 24.175], [6.97, -14.657, 24.175], [9.924, -15.591, 24.175], [-1.154, -12.089, 27.109], [0.765, -6.488, 27.109], [1.8, -13.023, 27.109], [4.754, -13.957, 27.109], [7.708, -14.89, 27.109], [0.544, -9.522, 27.109], [7.487, -17.925, 27.109], [3.498, -10.456, 27.109], [1.58, -16.058, 27.109], [4.533, -16.991, 27.109]]}, "run_times": ["search of a film's placings with PET-MAD (136 atoms): 148 s on 16 vCPUs (AMD EPYC).", "r²SCAN+rVV10 relaxation of a slab, 5 runs (40 to 136 atoms): 39 to 593 s each on 16 vCPUs (AMD EPYC).", "r²SCAN+rVV10 levels of a slab (136 atoms): 140 s on 16 vCPUs (Intel Xeon)."]}